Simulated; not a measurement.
{"formula": "ScTiSbO6", "space_group": "P-31c", "property": "band gap under pressure", "method": {"name": "r²SCAN, from cells of slightly less and more volume with the shape and atoms relaxed, at 0 K", "program": "dft", "known_error": "In our tests of r²SCAN on nine mostly stiff crystals without moments, the gap's dE/d ln V was on average 1.0 eV from the measured one and its dE/dP 7 meV per GPa, though a soft crystal's error per GPa can be many times that."}, "notes": ["The slopes leave out spin–orbit coupling, which can change them.", "The remaining notes are on the crystal's structure and ground state.", "In a wide-gap oxide of Ti, V, Nb, Ta, Mo or W, the gap in r²SCAN is typically 0 to 15% below the measured edge of absorption, by our tests."], "values": {"gap_slope_with_pressure_meV_per_GPa": 8.3, "gap_slope_with_log_volume_eV": -1.44, "least_direct_gap_slope_with_log_volume_eV": -1.3, "hydrostatic_bulk_modulus_GPa": 174}, "structure": {"cell": {"a": 5.103, "c": 9.12}, "sites": [["Sc", "2b", 0, 0, 0], ["Ti", "2c", "1/3", "2/3", 0.25], ["Sb", "2d", "2/3", "1/3", 0.25], ["O", "12i", 0.0025, 0.3497, 0.1334]], "relaxed_in": "r²SCAN", "starting_structure": "a calculated one from the Alexandria database"}, "ground_state": {"method": "r²SCAN", "program": "dft", "energy_above_hull_meV_per_atom": 58, "band_gap_eV": 3.19, "band_gap_with_spin_orbit_eV": 3.19, "magnetic_order": "none"}, "notes_on_the_results": {"notes": ["With 2% less and more volume (steps of 0.02 in ln V), and the shape and atoms relaxed, the pressure changes by +3.63 and −3.32 GPa, which is a bulk modulus of 174 GPa. Each 1% of volume changes a by 0.22% and c by 0.56%.", "The r²SCAN gap changes by +26 meV when squeezed and by −31 meV when stretched, so dE/d ln V is −1.44 eV and dE/dP is 8.3 meV per GPa.", "The least direct gap changes by +26 meV when squeezed and by −26 meV when stretched, so its dE/d ln V is −1.30 eV and its dE/dP is 7.5 meV per GPa."]}, "run_times": {"this_property": ["r²SCAN relaxation in a fixed cell, 5 runs (18 atoms, 256 k-points): from 8 s (1 step) to 12 s (4 steps) on 16 vCPUs, summing to 51 s.", "r²SCAN single point with band energies, 3 runs (18 atoms, 48 k-points): from 7 s (bands at 25 k-points) to 7 s (bands at 26 k-points) on 4 vCPUs (AMD EPYC), summing to 21 s.", "Together these used 15 vCPU-minutes."]}}